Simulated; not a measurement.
{"formula": "SrAgAu", "space_group": "P-6m2", "property": "Bader charges", "method": {"name": "r²SCAN, with Bader's analysis of the density", "program": "our DFT code", "known_error": "In our tests on over 100 crystals, our DFT code's and VASP's mean charges of an element differed by 0.01 e in the median, and by about 0.3 e at most, in perchlorates, where our DFT code's match a calculation with all the electrons."}, "notes": ["A Bader charge is not an oxidation state: in a salt it's usually smaller, and in an alloy it also counts how the atoms share the space.", "Our own script averages the atoms' charges, and gives any maximum of the density on a bond between two like atoms of a non-metal or metalloid to those atoms.", "Electrons between the atoms, as in an electride, count as an atom's unless the density has a maximum there.", "The values leave out spin–orbit coupling."], "caution": "The crystal's structure or ground state is in some doubt; see the notes after the results.", "structure": {"cell": {"a": 4.75, "c": 3.974}, "sites": [["Sr", "1a", 0, 0, 0], ["Ag", "1d", "1/3", "2/3", 0.5], ["Au", "1f", "2/3", "1/3", 0.5]], "relaxed_in": "r²SCAN", "starting_structure": "a calculated one from the Alexandria database"}, "values": {"mean_charges_e": {"Sr": 1.43, "Ag": -0.46, "Au": -0.97}, "mean_basin_volumes_Å3": {"Sr": 19.6, "Ag": 26.6, "Au": 31.4}}, "ground_state": {"method": "r²SCAN", "program": "our DFT code", "energy_above_hull_meV_per_atom": 17, "magnetic_order": "none"}, "notes_on_the_results": {"notes": ["The remaining notes are on the crystal's structure and ground state.", "The crystal lies 17 meV per atom above another structure of this formula, one built by analogy with a form of SrAuIn, in space group Pnma."]}, "run_times": {"this_property": ["Our DFT code, r²SCAN single point with Bader charges (3 atoms, 3,332 k-points): 31 s on 4 vCPUs (Intel Xeon)."]}}